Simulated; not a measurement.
{"formula": "Si", "space_group": "Fd-3m", "property": "the elastic constants, and the bulk, shear and Young's moduli", "method": {"name": "small strains, starting from the crystal as relaxed in revPBE", "program": "our DFT code", "run_in": "revPBE", "as_run": ["Our DFT code strained the relaxed crystal, in revPBE."], "in_general": "The cell is strained slightly along each independent direction, its atoms are relaxed, and the elastic constants are read from the stresses, in the ground state's own method and magnetic order. The moduli are Hill's means for a dense polycrystal at 0 K. They say how a perfect crystal gives at first, and nothing of when it yields or breaks. Our DFT code, VASP or ABINIT gives the forces and stresses, and our own scripts fit the constants to them. Outside our DFT code they also relax the atoms, and they correct VASP's stress for its cutoff."}, "notes": ["Our DFT code strained the relaxed crystal, in revPBE."], "structure": {"origin_choice": 2, "cell": {"a": 5.493}, "sites": [["Si", "8a", 0.125, 0.125, 0.125]], "relaxed_in": "revPBE", "starting_structure": "a measured one from the Crystallography Open Database"}, "values": {"bulk_modulus_in_GPa": 86, "shear_modulus_in_GPa": 62, "Young's_modulus_in_GPa": 150}, "notes_on_the_results": {"notes": ["Elastic constants in GPa (atoms relaxed under strains of about 1%): C₁₁ = 150, C₁₂ = 54.0, C₄₄ = 73.7.", "A polycrystal, by Hill's mean: bulk modulus 86.1 GPa, shear modulus 62.1 GPa, Young's modulus 150 GPa, Poisson's ratio 0.21."]}, "run_times": {"this_calculation": ["Our DFT code, revPBE relaxation in a fixed cell for the elastic constants, 2 runs (2 atoms, 11×11×11 k-mesh, 3 steps): 3 s each on 4 vCPUs (Intel Xeon)."]}}